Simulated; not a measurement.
{"formula": "CrCl2F4", "space_group": "C2/m", "property": "electric field gradients and quadrupole couplings", "method": {"name": "r²SCAN+rVV10", "program": "dft", "known_error": "In our tests on 74 crystals, none a known magnet or with a U, 83 quadrupole couplings lay typically 10% from the measured ones, but small ones can be far off, and in four salts with nearly degenerate d orbitals Fe's Mössbauer splittings were mostly 1.6 to 3 times too large."}, "notes": ["The gradients are for atoms at rest. Vzz is the tensor's principal value of largest size. A coupling is the size of eQVzz/h, for the isotope's tabulated quadrupole moment Q (Stone, IAEA, INDC(NDS)-0833, 2021). A site's number counts its element's sites in the structure's order.", "The gradients are those of the magnetic state, whose order, uneven filling of the orbitals or slight distortion can give a site a gradient or an asymmetry that the structure's symmetry forbids. Where it makes a site's atoms differ, the largest is given. An NQR line leaves out the hyperfine field of that order, which would split it.", "The remaining notes are on the crystal's structure and ground state.", "Without a U, r²SCAN+rVV10 can turn an insulating oxide or halide with moments into a metal.", "r²SCAN+rVV10 can give a metal moments that are too large, or that the real one lacks, and can choose the wrong order."], "caution": "Some of these results are doubtful; see the notes after them.", "values": {"sites": {"Cr": {"Vzz_1e21_V_per_m2": 10.2, "asymmetry": 0.58, "isotope": "53Cr", "quadrupole_coupling_size_MHz": 37.1, "highest_NQR_line_MHz": 19.5}, "Cl": {"Vzz_1e21_V_per_m2": 48.1, "asymmetry": 0.51, "Vzz_axis": "towards a neighbouring Cl", "isotope": "35Cl", "quadrupole_coupling_size_MHz": 95.0, "highest_NQR_line_MHz": 49.5}, "F1": {"Vzz_1e21_V_per_m2": -8.35, "asymmetry": 0.9}, "F2": {"Vzz_1e21_V_per_m2": -9.57, "asymmetry": 0.83}}}, "structure": {"cell": {"a": 9.371, "b": 2.983, "c": 8.416, "beta": 115.93}, "sites": [["Cr", "2a", 0, 0, 0], ["Cl", "4i", 0.3859, 0, 0.421], ["F", "4i", 0.0917, 0, 0.2368], ["F", "4i", 0.3702, 0, 0.9978]], "relaxed_in": "r²SCAN+rVV10", "starting_structure": "a calculated one from the Alexandria database"}, "ground_state": {"method": "r²SCAN+rVV10", "program": "dft", "energy_above_hull_meV_per_atom": 52, "magnetic_order": "ferromagnetic", "kind_of_order_is_decided_in_this_method": false}, "notes_on_the_results": {"notes": ["By Löwdin's projections, Cl's p orbital along the axis of Vzz holds 1.08 electrons, and the two across it 1.87 each on average. These counts move charge from anions to cations, so they compare only between sites with like neighbours, and to about 0.03 electron. In our tests such counts followed large changes of a gradient, but not always those of about 10%.", "At Cr, F1 and F2, a coarser mesh of k-points may change the gradient by up to a quarter, or by 0.04 × 10²¹ V/m² where it is small.", "Where the asymmetry is near 1, Vzz's sign and axis say little.", "The remaining notes are on the crystal's structure and ground state.", "The crystal's relaxation began in space group P-1 with 7 atoms in the primitive cell, and ended within 0.03 Å of the higher symmetry of space group C2/m.", "The magnetic order is undecided, since the lowest states are too close to rank with confidence."]}, "run_times": {"this_property": ["r²SCAN+rVV10 single point with electric field gradients, 2 runs (7 atoms, spin-polarised): 73 s (1,872 k-points) and 3.0 min (3,780 k-points) on 16 vCPUs (AMD EPYC).", "r²SCAN+rVV10 single point (7 atoms, 960 k-points, spin-polarised): 40 s on 16 vCPUs (AMD EPYC).", "Together these used 77 vCPU-minutes."]}}